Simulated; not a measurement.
{"step": "a step that breaks In21–O72, In37–O218, In38–O241, In39–O117, Zn44–O104, O82–Al149 and O106–H272 and forms In22–O65, In37–O100, In38–F271, In39–O72, O82–Al176, O106–Al179 and O117–H272, which the search gave in place of In–O + HF → In–F + H–O", "site": "one of the stack's own In–O bonds", "place": "2.0 Å into the amorphous InGaZnO₄ from interface 1, amorphous InGaZnO₄ under amorphous Al₂O₃", "stack": "amorphous Al₂O₃ on amorphous InGaZnO₄", "model": "The clean cell has 270 atoms and is 11.0 × 11.0 Å in the plane. It repeats 14 Å of amorphous InGaZnO₄ and 11 Å of amorphous Al₂O₃, with no vacuum. The periodic stack has 14 Å of amorphous InGaZnO₄ and 11 Å of amorphous Al₂O₃, with two abrupt interfaces and no hydrogen. Both glasses were melted and quenched together, with walls to keep their cations from mixing, on the learned potential NEP89, and then annealed on the learned potential PET-MAD, while a restraint kept the layers from polarising along the normal. This one was chosen from 8 that r²SCAN relaxed, by their energies, gaps, built-in fields and odd coordinations. r²SCAN aged it by keeping whichever of 630 local disturbances lowered it, and relaxed its atoms and its period at a fixed area. The disorder of so small a cell leaves a built-in field of about 0.4 V/nm in the amorphous InGaZnO₄, in r²SCAN. It is one model of many possible local structures.", "method": "Plane-wave PAW DFT in our DFT code, with waves that fade out about a cutoff of 510 eV and end at 561, the one k-point (¼, ¼, ¼) and 0.01 eV of Gaussian smearing. A model of springs sketched routes for this step, with its possible partners and the sides from which they meet. PET-MAD and another learned potential followed those, and proposed 2 routes. The meta-GGA r²SCAN took a single point at each one's top, and relaxed the ends of each, with all atoms free in a fixed lattice. It ran a climbing-image nudged elastic band of five inner images on 1 of them. The screened hybrid HSE06 then relaxed that route's ends and band again. The values in the double range-separated hybrid HISS are single points on HSE06's structures. The values in r²SCAN+rVV10 and the GGA RPBE are single points on r²SCAN's structures. The periodic images of each stage's fitted dipole are removed by this study's own model of layered dielectrics. Every functional's start, top and end were solved with a search for lower electronic states. This is one step at one site of one model, and another mechanism can be lower. The energies have no vibrations, tunnelling or temperature.", "known_errors": "Against 10 measured activation energies of H₂'s reaction with dangling bonds and of the H's loss, with zero-point terms, HSE06 was 0.35 eV off on average (16% of their size). That missed our marks, but beat predicting no change between like cases. The others' mean misses were: HISS 0.36 eV (17%), r²SCAN 0.39 eV (18%). At the Si and Ge of a channel, its barriers counted from H₂ in the gas were on average 0.33 eV too low (21%), and its energies to free an H atom 0.48 eV too high (18%). Some of the measured barriers count from H₂ dissolved in the oxide, which could move that first error by 0.1 eV (6%) either way. Those are all in Si, SiGe, SiC or SiO₂, and no other material's, passivant's or step's energy was checked. In 162 cases drawn at random, a wider search from another seed found a top over 0.1 eV lower in r²SCAN for 11, by up to 1.05 eV (65% of its barrier). In 124 cases, VASP's r²SCAN barrier on the same structures differed by 0.01 eV on average (0.9%).", "notes": ["The path was begun for the named step, so a more direct one between these ends can be much lower.", "In HSE06 and r²SCAN the step between the relaxed ends differs from its name, as O106–H272 also breaks and F271–H272 is parted at both ends.", "In HSE06 and r²SCAN no part of the molecule ends on the bond's own In31.", "In HSE06 an atom over 5 Å away moves by over 0.4 Å between the ends, so the energies may include a change in the stack itself.", "The two paths differ in whether In37–O218, In38–O241, Zn44–O104, O82–Al149, In22–O65, In37–O100 and O82–Al176 change, so some of the functionals' spread may come from that."], "conventions": "The reaction energy is the end's less the start's. Each is this route's own local minimum, with the reactants or the products side by side, and their lowest form can lie well under it. Atoms keep their numbers in the clean stack, but for added ones and the site's own H, which follow those, and z runs across the layers. Each near atom is given in one periodic image, so a bond may cross the cell's edge. An IAO charge is an atom's charge in our DFT code's intrinsic atomic orbitals.", "bonds_in_HSE06": {"broken": ["In21–O72", "In37–O218", "In38–O241", "In39–O117", "Zn44–O104", "O82–Al149", "O106–H272"], "formed": ["In22–O65", "In37–O100", "In38–F271", "In39–O72", "O82–Al176", "O106–Al179", "O117–H272"]}, "barrier_eV": {"HSE06": 0.82, "HISS": 0.91, "r²SCAN": 0.79, "r²SCAN+rVV10": 0.79, "RPBE": 0.71}, "reverse_barrier_eV": {"HSE06": 1.41, "HISS": 1.65, "r²SCAN": 1.33, "r²SCAN+rVV10": 1.3, "RPBE": 1.0}, "reaction_energy_eV": {"HSE06": -0.59, "HISS": -0.73, "r²SCAN": -0.54, "r²SCAN+rVV10": -0.51, "RPBE": -0.29}, "eV over the neutral site alone and HF in the gas": {"start": {"HSE06": -0.66, "HISS": -0.81, "r²SCAN": -0.97, "r²SCAN+rVV10": -1.19, "RPBE": -0.12}, "top": {"HSE06": 0.15, "HISS": 0.1, "r²SCAN": -0.18, "r²SCAN+rVV10": -0.4, "RPBE": 0.59}, "end": {"HSE06": -1.25, "HISS": -1.55, "r²SCAN": -1.51, "r²SCAN+rVV10": -1.7, "RPBE": -0.41}}, "agreement_of_the_functionals": {"spread_of_the_barrier": "0.20 eV, or 24% of HSE06's barrier", "all_give_the_reaction_energy_one_sign": true}, "paths": {"HSE06": {"distance_along_it_angstrom": [0.0, 1.41, 2.62, 3.68, 4.71, 5.78, 6.83], "uncorrected_energy_eV": [0.0, 0.2, 0.76, 0.36, 0.0, -0.38, -0.64], "lengths_angstrom": {"In21–O72": [2.38, 2.39, 2.57, 2.55, 2.55, 2.68, 2.86], "In22–O65": [3.13, 2.56, 2.46, 2.44, 2.45, 2.42, 2.36], "In31–O117": [2.63, 2.39, 2.31, 2.4, 2.56, 2.59, 2.61], "In31–F271": [4.02, 3.69, 3.63, 3.51, 3.88, 4.42, 4.76], "In37–O100": [3.13, 2.36, 2.25, 2.25, 2.25, 2.22, 2.2], "In37–O218": [2.38, 3.23, 3.32, 3.33, 3.37, 3.41, 3.51], "In38–O241": [2.35, 2.39, 2.39, 2.39, 2.4, 2.43, 2.7], "In38–F271": [3.58, 3.76, 3.86, 4.04, 3.38, 2.43, 2.12], "In39–O72": [3.37, 3.12, 2.56, 2.57, 2.58, 2.38, 2.26], "In39–O117": [2.25, 2.64, 3.05, 3.05, 3.19, 3.3, 3.38], "Zn44–O104": [2.24, 2.54, 2.71, 2.71, 2.6, 2.61, 2.68], "O82–Al149": [2.0, 2.04, 2.11, 2.11, 2.18, 2.22, 2.57], "O82–Al176": [2.75, 2.7, 2.63, 2.64, 2.58, 2.54, 2.18], "O106–Al179": [2.73, 2.54, 1.93, 1.88, 1.89, 1.9, 1.91], "O106–H272": [0.99, 1.0, 2.11, 2.59, 2.94, 3.2, 3.32], "O117–H272": [2.41, 2.37, 2.01, 1.1, 0.96, 0.96, 0.97], "F271–H272": [1.64, 1.54, 0.95, 1.28, 2.2, 3.07, 3.53]}}, "r²SCAN": {"distance_along_it_angstrom": [0.0, 0.86, 1.81, 2.75, 3.65, 4.64, 5.61], "uncorrected_energy_eV": [0.0, 0.5, 0.76, 0.39, 0.03, -0.26, -0.57], "lengths_angstrom": {"In21–O72": [2.35, 2.4, 2.49, 2.49, 2.5, 2.58, 2.72], "In31–O117": [2.44, 2.35, 2.31, 2.37, 2.48, 2.52, 2.51], "In31–F271": [3.95, 3.57, 3.64, 3.54, 3.85, 4.34, 4.7], "In38–F271": [3.46, 3.92, 3.8, 3.95, 3.43, 2.55, 2.13], "In39–O72": [3.24, 3.03, 2.63, 2.6, 2.59, 2.43, 2.3], "In39–O117": [2.39, 2.61, 2.95, 2.97, 3.13, 3.23, 3.3], "O106–Al179": [2.74, 2.38, 1.94, 1.89, 1.9, 1.91, 1.92], "O106–H272": [0.99, 1.22, 2.12, 2.56, 2.86, 3.15, 3.3], "O117–H272": [2.38, 2.37, 1.97, 1.13, 0.97, 0.96, 0.97], "F271–H272": [1.7, 1.19, 0.95, 1.26, 2.06, 2.92, 3.42]}}}, "hydrogen's_vibrations_in_r²SCAN": {"moving_atoms_with_all_others_held": ["H272"], "harmonic_modes_per_cm": {"start": [806, 1183, 3199], "top": ["228i", 798, 3341], "end": [825, 857, 3494]}, "zero_point_energy_to_add_eV": {"barrier": {"H": -0.065, "D": -0.046}, "reverse_barrier": {"H": -0.064, "D": -0.045}, "reaction_energy": {"H": -0.001, "D": 0.0}}}, "rates": {"about": "Estimates as (kT/h) exp(−barrier/kT), with any zero-point term above, and with no entropy or tunnelling. They are for atoms that already lie as at that end, so the supply of a reactant isn't in them. A barrier under 0.15 eV has none, nor has a path with no top between its ends, or an end that is held or that lies over a dip. The isotope ratio is from the harmonic partition functions of the modes above. An error of 0.1 eV is a factor of 18 at 125 °C, and of 6 at 400 °C.", "forward at 125 °C": {"log10_per_second": {"HSE06": 3.4, "HISS": 2.2, "r²SCAN": 3.7, "r²SCAN+rVV10": 3.7, "RPBE": 4.8}, "spread_in_decades": 2.6, "rate_over_that_with_D_for_every_moving_H": 1.8}, "forward at 400 °C": {"log10_per_second": {"HSE06": 7.5, "HISS": 6.8, "r²SCAN": 7.7, "r²SCAN+rVV10": 7.7, "RPBE": 8.3}, "spread_in_decades": 1.5, "rate_over_that_with_D_for_every_moving_H": 1.5}, "reverse at 125 °C": {"log10_per_second": {"HSE06": -4.1, "HISS": -7.2, "r²SCAN": -3.1, "r²SCAN+rVV10": -2.7, "RPBE": 1.1}, "spread_in_decades": 8.3, "rate_over_that_with_D_for_every_moving_H": 1.9}, "reverse at 400 °C": {"log10_per_second": {"HSE06": 3.1, "HISS": 1.3, "r²SCAN": 3.7, "r²SCAN+rVV10": 3.9, "RPBE": 6.1}, "spread_in_decades": 4.8, "rate_over_that_with_D_for_every_moving_H": 1.6}}, "electrons_in_HSE06": {"gap of amorphous InGaZnO₄, eV": 2.62, "start": {"iao_charges": {"F271": -0.61, "H272": 0.39, "In31": 1.23, "O117": -0.83}}, "top": {"iao_charges": {"F271": -0.42, "H272": 0.47, "In31": 1.23, "O117": -0.84}}, "end": {"iao_charges": {"F271": -0.53, "H272": 0.37, "In31": 1.25, "O117": -0.72}}}, "ends_in_HSE06": {"start": [{"atom": "F271", "bonds_angstrom": {"In39": 2.099}}, {"atom": "H272", "bonds_angstrom": {"O106": 0.987}}, {"atom": "In31", "bonds_angstrom": {"O130": 1.967, "O70": 2.019, "O112": 2.038, "O206": 2.119}, "bond_angles_degrees": [83.2, 99.6, 100.2, 105.9, 108.1, 150.0]}, {"atom": "O117", "bonds_angstrom": {"Ga8": 1.86, "In39": 2.248, "In25": 2.339}, "bond_angles_degrees": [95.5, 126.2, 134.1]}], "end": [{"atom": "F271", "bonds_angstrom": {"In39": 2.065, "In38": 2.116}, "bond_angles_degrees": [142.3]}, {"atom": "H272", "bonds_angstrom": {"O117": 0.968}}, {"atom": "In31", "bonds_angstrom": {"O130": 1.999, "O70": 2.043, "O112": 2.059, "O206": 2.179}, "bond_angles_degrees": [84.6, 92.8, 94.1, 99.7, 117.8, 149.2]}, {"atom": "O117", "bonds_angstrom": {"H272": 0.968, "Ga8": 1.929, "In25": 2.297}, "bond_angles_degrees": [106.5, 107.7, 108.3]}]}, "near_atoms_in_HSE06_angstrom": {"start": {"H272": [-0.48, 0.43, 0.39], "F271": [-0.57, -0.82, -0.67], "O117": [1.91, 0.58, 0.05], "O106": [-0.52, 1.15, 1.06], "O70": [-0.24, 1.59, -1.88], "In25": [1.18, 0.61, 2.27], "In39": [1.04, -0.2, -1.87], "In31": [1.06, 2.85, -1.0], "O225": [1.35, -1.48, 2.03], "O264": [-2.07, -1.27, 1.59], "Zn43": [-2.14, 1.0, -1.93], "O102": [1.83, -2.06, -1.24], "Ga7": [1.65, -2.5, 0.53], "Ga11": [-2.36, 1.52, 1.19], "O193": [-3.11, 0.81, -0.28], "Zn44": [-3.04, -1.15, -0.38], "Ga14": [-1.5, -2.96, 1.27], "O138": [-2.25, -3.11, -0.56], "O104": [-2.61, -1.04, -2.57], "Ga8": [3.72, 0.75, 0.45], "Al179": [-0.44, 3.84, 1.53], "O112": [0.0, 4.32, -0.07], "O218": [2.64, 0.56, -3.13], "O130": [2.84, 3.19, -0.23], "O83": [4.34, -0.72, 1.37], "O206": [1.37, 3.52, -2.98], "Ga2": [1.89, -3.46, -2.45], "O204": [3.65, 1.92, 1.83], "In38": [-1.88, -3.32, -2.88], "Al149": [2.85, 3.49, 1.57], "O241": [0.19, -4.3, -2.33], "O72": [2.04, -2.53, -4.09], "O110": [-1.16, -2.64, -4.7], "In37": [1.76, -0.12, -5.23], "O82": [3.4, 3.76, 3.47], "In21": [0.58, -3.21, -5.84], "Al176": [3.95, 3.83, 6.16], "O100": [1.9, 1.07, -8.12], "In22": [-0.54, -0.51, -8.08], "O65": [-2.6, -0.11, -10.4]}, "top, those over 0.1 Å from the start": {"H272": [0.0, 0.0, 0.0], "F271": [-0.36, -0.8, -0.36], "O117": [1.88, 0.65, 0.25], "O106": [-0.43, 1.66, 1.23], "O70": [-0.09, 1.18, -1.99], "In39": [1.16, -0.5, -2.48], "In31": [1.06, 2.5, -0.87], "Zn43": [-2.05, 0.82, -1.97], "O193": [-2.96, 0.77, -0.29], "Zn44": [-3.21, -1.12, -0.11], "O138": [-2.31, -2.97, -0.56], "O104": [-2.49, -1.05, -2.73], "Al179": [-0.43, 3.57, 1.54], "O112": [-0.05, 4.08, -0.11], "O218": [2.77, 0.66, -2.95], "O206": [1.3, 3.4, -2.91], "Ga2": [1.85, -3.56, -2.41], "O204": [3.8, 2.03, 1.84], "O72": [1.96, -2.45, -3.94], "In37": [1.6, 0.08, -6.0], "O82": [3.47, 3.8, 3.56], "In21": [0.5, -3.21, -5.91], "O100": [1.94, 0.99, -8.03], "In22": [-0.78, -0.55, -8.37], "O65": [-2.37, -0.17, -10.2]}, "end, those over 0.1 Å from the start": {"H272": [1.99, -0.27, -0.06], "F271": [-0.41, -1.87, -2.08], "O117": [2.13, 0.59, 0.34], "O106": [-0.31, 1.67, 1.32], "O70": [-0.08, 1.11, -1.98], "In25": [1.12, 0.57, 2.41], "In39": [1.11, -0.6, -2.65], "In31": [1.01, 2.53, -0.99], "O264": [-1.9, -1.27, 1.59], "Zn43": [-2.03, 0.8, -1.99], "O102": [1.94, -1.97, -1.05], "Ga7": [1.67, -2.62, 0.66], "Ga11": [-2.17, 1.51, 1.2], "O193": [-2.87, 0.74, -0.27], "Zn44": [-3.19, -1.14, -0.15], "O138": [-2.33, -2.98, -0.5], "O104": [-2.67, -0.95, -2.77], "Ga8": [4.02, 0.83, 0.66], "Al179": [-0.38, 3.56, 1.57], "O112": [-0.02, 4.06, -0.08], "O218": [2.69, 0.72, -2.85], "O130": [2.78, 3.18, -0.31], "O83": [4.42, -0.73, 1.47], "O206": [1.28, 3.4, -2.97], "Ga2": [1.9, -3.48, -2.22], "O204": [3.84, 2.13, 1.88], "In38": [-1.9, -3.15, -2.87], "Al149": [2.83, 3.49, 1.43], "O241": [0.35, -4.48, -2.19], "O72": [1.96, -2.37, -3.78], "O110": [-1.24, -2.6, -4.82], "In37": [1.55, 0.12, -6.11], "O82": [3.55, 3.78, 3.88], "In21": [0.39, -3.19, -6.02], "Al176": [3.96, 3.84, 6.02], "In22": [-0.85, -0.53, -8.43], "O65": [-2.39, -0.15, -10.19]}}, "other_routes_in_r²SCAN": ["Its end relaxed to quite another structure."], "run_times": ["r²SCAN relaxation in our DFT code (270 atoms): 71 s on 16 vCPUs (AMD EPYC).", "r²SCAN single point with a search for lower states in our DFT code, 4 runs (270 to 272 atoms): 135 to 327 s each on 16 vCPUs (AMD EPYC, Intel Xeon).", "sketches of the reaction's routes from a model of springs: 7 s on 2 vCPUs (AMD EPYC).", "searches for saddles and their ends with a learned potential, and not DFT (272 atoms): 15 s on one shared H100.", "r²SCAN single point in our DFT code, 2 runs (272 atoms): 42 to 84 s each on 16 vCPUs (AMD EPYC, Intel Xeon).", "r²SCAN relaxation of a reaction's end in our DFT code, 4 runs (272 atoms): 142 to 174 s each on 16 vCPUs (AMD EPYC, Intel Xeon).", "search of the reaction's routes with the learned potential PET-MAD (272 atoms): 1,360 s on 16 vCPUs (AMD EPYC).", "r²SCAN elastic band in our DFT code (272 atoms): 717 s on 16 vCPUs (AMD EPYC).", "HSE06 relaxation in our DFT code (270 atoms): 19 s on one H200.", "HSE06 single point with a search for lower states in our DFT code, 4 runs (270 to 272 atoms): 35 to 36 s each on one H200.", "HSE06 relaxation of a reaction's end in our DFT code, 2 runs (272 atoms): 17 to 34 s each on one H200.", "HSE06 elastic band in our DFT code (272 atoms): 99 s on one H200.", "HISS single point with a search for lower states in our DFT code, 3 runs (272 atoms): 52 to 54 s each on one H200.", "HISS single point with a search for lower states in our DFT code (270 atoms): 63 s on one H100.", "RPBE single point with a search for lower states in our DFT code, 4 runs (270 to 272 atoms): 80 to 187 s each on 16 vCPUs (AMD EPYC, Intel Xeon).", "r²SCAN+rVV10 single point with a search for lower states in our DFT code, 4 runs (270 to 272 atoms): 106 to 330 s each on 16 vCPUs (AMD EPYC, Intel Xeon).", "r²SCAN displacements of hydrogen in our DFT code, 3 runs (272 atoms): 164 to 248 s each on 16 vCPUs (AMD EPYC, Intel Xeon)."]}